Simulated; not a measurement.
{"step": "RhO2* → RhO* + O*", "face": "Rh(211)", "about": "Part of a network of reactions for the thermal atomic layer deposition of Rh on itself. The slab was cut from the crystal at rev-vdW-DF2's lattice (a = 3.811 Å), and is 8.4 Å thick, with its lowest 50% of atoms held. It has (111) terraces three atoms wide, between (100) steps. In rev-vdW-DF2's tests of this slab with Cl, CO and an adatom, a finer k-mesh than the energies' moved an energy of adsorption by up to 0.02 eV (1.3%), a wider cell (where the site was the same) by 0.006 eV (0.4%), and more held layers by 0.03 eV (1.7%), where the percentages are of those energies' mean size. The clean slab has no moment in rev-vdW-DF2, but r²SCAN+rVV10 has a magnetic state that is 2 meV an atom lower, which isn't used.", "method": "Plane-wave PAW DFT in our DFT code. rev-vdW-DF2 made the structures and vibrations, from starts that learned potentials proposed, and r²SCAN+rVV10, optB88-vdW and RPBE are single points on those structures. optB88-vdW is close kin to rev-vdW-DF2, so their agreement shows little, and RPBE has no dispersion, so it binds large fragments too weakly. A star marks what is adsorbed. Each fragment is alone in its cell on a clean face, where a film that grows is crowded and rough. Energies are electronic, with no zero-point energy unless they say so. The slab is Rh72, with its lowest 36 atoms held, in a cell of 1.07 nm² by 22.5 Å, with a dipole correction. Its k-mesh is 2×2 shifted for structures and 3×3 for energies, which are extrapolated from a Gaussian smearing of 0.2 eV. Each energy had a search for lower electronic states. rev-vdW-DF2's also tested for a magnet, and the other methods have spin only where it found one. Wavenumbers are with the slab held still, so by the reduced mass the stretch of a bond to one of its atoms is too low, by up to about half where that atom is much the lighter. Reactants and products are each at their lowest found, and apart, from runs that aren't among those timed here. Atoms count as bonded within 1.22 times the sum of their covalent radii plus 0.1 Å, and hollows of different stacking aren't told apart.", "search": "The learned potential PET-MAD began 18 scans and 40 guesses with the bonds half made, and refined the lowest, which it also tried at 24 other places. Another learned potential climbed from 32 copies of the lowest tops. DFT tried 2 of the lowest paths, and a lower one may exist. Moves between sites and conformers are taken to be faster than the step. One calculator jumped between all these structures, which is the likely cause of any warning on its trajectory's energy.", "known_errors": ["Against 15 barriers of small molecules on Ru, Rh, Ir and NiAl, derived from measurements (three are those of functionals that match molecular beams, one of them RPBE), the mean absolute error was 0.41 eV (46% of the mean size) in rev-vdW-DF2, 0.50 (55%) in r²SCAN+rVV10, 0.35 (39%) in optB88-vdW and 0.16 (18%) in RPBE. On average rev-vdW-DF2 put the 7 from the gas 0.56 eV (77%) too low, the 5 splittings on the surface 0.29 eV (31%) too low and the 3 recombinations 0.28 eV (22%) too high. In rev-vdW-DF2, 29 differences between them of over 0.2 eV (0.87 on average) were 58% off, and 86% had the right sign. So rev-vdW-DF2 missed our pass mark (0.2 eV and 25%, with differences under 50% off and 85% right in sign). RPBE met it. Trends between faces are barely tested. No measured case had a halogen, a precursor or a large ligand, or was on Mo or a silicide.", "In all 26 whole reactions that were checked against tabulated enthalpies (of metal halides, carbonyls and RuO₄), all four methods put the way from the gaseous precursor to the film too far uphill, by a mean 1.6 to 1.9 eV a molecule (47% to 57% of the mean size). Their spread doesn't show this error, and how it's shared among the steps is unknown.", "A random 162 steps were searched again on PET-MAD alone, about three times as hard and from another seed. In rev-vdW-DF2 its top was over 0.1 eV lower (about 14% of a typical barrier) in 24, and that much higher in 11. Only 10 of the lower ones were converged saddles that lead to the products, and those were at most 0.5 eV lower.", "As a test of the program alone, VASP made r²SCAN+rVV10 single points on the same structures for 1099 steps of smaller fragments without spin. Its barriers differed from our DFT code's by a mean 0.004 eV (0.6% of their mean size), and by at most 0.03."], "outcome": "The top is a saddle that was converged on DFT's forces, with a negative curvature along its mode. DFT relaxations from its two sides gave the structures before and after it. Those could stop at 0.05 eV/Å, so either may be a shelf and no true minimum.", "top_above_the_reactants_eV": {"rev-vdW-DF2": 0.28, "r²SCAN+rVV10": 0.3, "optB88-vdW": 0.29, "RPBE": 0.27, "range": "0.03 eV, 11% of their mean size (0.02 eV without RPBE)"}, "reaction_energy_eV": {"rev-vdW-DF2": -0.27, "r²SCAN+rVV10": -0.24, "optB88-vdW": -0.25, "RPBE": -0.41, "range": "0.17 eV, 58% of their mean size (0.03 eV without RPBE)", "signs": "agree"}, "rates": {"about": "By transition-state theory, at kT/h over the highest in free energy of the top and the two sides, with no tunnelling, diffusion or count of equivalent paths. Where two fragments meet, a constant is per site, and is to be multiplied by both coverages. The adsorbate's atoms vibrate harmonically on a rigid slab, with imaginary modes and those under 50 cm⁻¹ raised to that, which understates the entropy of what is loosely bound.", "°C": [200, 300, 400], "forward": {"rev-vdW-DF2_zero_point_change_to_the_top_eV": -0.02, "rev-vdW-DF2_prefactor_over_the_top_at_300_°C_per_s": "5.8e+12", "log10_rate_constant_per_s": {"rev-vdW-DF2": [9.9, 10.5, 10.8], "r²SCAN+rVV10": [9.8, 10.3, 10.7], "optB88-vdW": [9.9, 10.4, 10.8], "RPBE": [10.1, 10.6, 11.0], "range": [0.3, 0.3, 0.3], "range_without_RPBE": [0.1, 0.2, 0.1]}}, "backward": {"rev-vdW-DF2_zero_point_change_to_the_top_eV": -0.02, "rev-vdW-DF2_prefactor_over_the_top_at_300_°C_per_s": "4.7e+12", "log10_rate_constant_per_s": {"rev-vdW-DF2": [6.9, 8.0, 8.7], "r²SCAN+rVV10": [7.1, 8.1, 8.8], "optB88-vdW": [7.1, 8.1, 8.8], "RPBE": [5.6, 6.9, 7.8], "range": [1.5, 1.2, 1.0], "range_without_RPBE": [0.2, 0.1, 0.1]}}}, "in_rev-vdW-DF2": {"apart": {"RhO2*": "Rh to 5 Rh; O to 2 Rh (×2)", "RhO*": "Rh to 5 Rh; O to 2 Rh", "O*": "O to 2 Rh"}, "along_the_path": {"before": {"eV_against_the_top_on_the_structures_mesh": -0.28, "parting_Rh1–O2_Å": 1.96, "bonded": "Rh to 5 Rh; O to 2 Rh (×2)"}, "top": {"eV_against_the_top_on_the_structures_mesh": 0.0, "parting_Rh1–O2_Å": 2.49, "bonded": "Rh to 5 Rh; O to 3 Rh; O to 2 Rh"}, "after": {"eV_against_the_top_on_the_structures_mesh": -0.09, "parting_Rh1–O2_Å": 2.99, "bonded": "Rh to 5 Rh; O to 3 Rh; O to 2 Rh"}}, "at_the_top": {"bonds_to_the_slab_Å": {"Rh1–Rh(s)": [2.56, 2.63, 2.65, 2.67, 2.7], "O2–Rh(s)": [1.99, 2.02, 2.3], "O3–Rh(s)": [1.99, 2.0]}, "own_bonds_Å": {"Rh1–O3": 1.98}, "bader_charge_e": -1.16, "bader_charges_e": {"Rh1": 0.38, "O2": -0.79, "O3": -0.76}, "work_function_eV": {"clean": 5.15, "with_it": 5.35}, "d_band_centre_of_the_bonded_atoms_when_clean_eV": -1.75, "largest_move_of_a_slab_atom_Å": 0.14, "wavenumbers_cm-1": "184i 102 141 156 323 331 372 475 506", "structure_Å": "Rh1 0.00 0.00 0.78; O2 2.29 0.97 0.81; O3 -1.24 -1.35 1.52; Rh(s) -1.14 1.00 -1.42; Rh(s) 0.97 -0.78 -1.46; Rh(s) 1.25 1.82 -0.66; Rh(s) -2.51 -0.75 0.12; Rh(s) -0.45 -2.52 0.10; Rh(s) 3.38 0.07 -0.63; Rh(s) 3.69 2.61 0.03"}}, "run_times": ["a search for a fragment's poses with the learned potential PET-MAD (75 atoms): 489 s on 16 vCPUs (Intel Xeon).", "a search for a step's saddles with the learned potential PET-MAD (75 atoms): 503 s on 16 vCPUs (AMD EPYC).", "rev-vdW-DF2 search for a saddle and its ends in our DFT code, with the learned potential PET-MAD choosing the steps (75 atoms): 520 s on 16 vCPUs (AMD EPYC).", "rev-vdW-DF2 relaxation of a slab in our DFT code (72 atoms): 34 s on 16 vCPUs (AMD EPYC).", "rev-vdW-DF2 single point on a slab in our DFT code, with a search for lower electronic states, 3 runs (72 to 75 atoms): 15 to 360 s each on 16 vCPUs (AMD EPYC).", "r²SCAN+rVV10 single point on a slab in our DFT code, with a search for lower electronic states, 2 runs (72 to 75 atoms): 139 to 388 s each on 16 vCPUs (AMD EPYC).", "optB88-vdW single point on a slab in our DFT code, with a search for lower electronic states, 2 runs (72 to 75 atoms): 33 to 90 s each on 16 vCPUs (AMD EPYC, Intel Xeon).", "RPBE single point on a slab in our DFT code, with a search for lower electronic states, 2 runs (72 to 75 atoms): 38 to 96 s each on 16 vCPUs (AMD EPYC, Intel Xeon).", "searches for saddles and their ends with a learned potential, and not DFT (75 atoms): 36 s on one shared H100.", "rev-vdW-DF2 force constants of an adsorbate by finite differences in our DFT code (75 atoms): 880 s on 16 vCPUs (Intel Xeon)."]}